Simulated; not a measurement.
{"formula": "Hf5Ga3B", "space_group": "P6_3/mcm", "property": "optical response and colour of a metal", "method": {"name": "r²SCAN", "program": "dft", "known_error": "In our tests on 21 metals, its reflectance near 633 nm missed the measured one by 4 percentage points in the median, but by 19 to 28 in copper, TiN and AuAl₂, and in an earlier test by 38 in VN."}, "notes": ["The spectrum is that of independent particles, without local fields or spin–orbit coupling. The free electrons' damping isn't calculated, but taken as 0.1 eV. The transitions between bands are smeared by 0.1 eV, and their lifetimes, which would smooth peaks and dips, are left out.", "A reflectance is a flat surface's at normal incidence, and the colour is that of its mirror reflection in daylight. They and ε are means over polarisations. The film is free-standing and has that mean ε, and the sunlight is AM1.5G. The sphere is far smaller than the wavelength, and a value for a range is a mean over photon energy.", "The lowest plasmon is taken as the first energy at which ε₁ rises through zero with an ε₂ under 2, or under 5 if that zero is sharp. The strongest peak of energy loss can lie far higher. Over 8 eV ε₁ often grazes zero, so the plasmon can be many eV wide, and another zero could have counted. Its energy hasn't been tested against measurement."], "structure": {"cell": {"a": 8.098, "c": 5.61}, "sites": [["Hf", "4d", "1/3", "2/3", 0], ["Hf", "6g", 0.2372, 0, 0.25], ["Ga", "6g", 0.6052, 0, 0.25], ["B", "2b", 0, 0, 0]], "relaxed_in": "r²SCAN", "starting_structure": "a guess, made by putting other elements into another crystal's structure, and relaxing or resizing it with learned potentials"}, "values": {"unscreened_plasma_energy_of_free_electrons_eV": 2.93, "least_unscreened_plasma_energy_over_polarisations_eV": 1.68, "polarisation_of_plasmon_and_onset": "along c", "lowest_plasmon_eV": 17.32, "interband_onset_eV": null, "reflectance_percent": {"450 nm": 50, "550 nm": 50, "633 nm": 54, "650 nm": 54}, "permittivity_at_633_nm": {"ε1": 1.0, "ε2": 22}, "interband_ε2": {"0.5 eV": 51, "0.75 eV": 44, "1 eV": 31, "1.25 eV": 24, "1.5 eV": 25, "2 eV": 21, "3 eV": 11, "5 eV": 9.8}, "colour_CIELAB": {"L*": 77, "a*": 3, "b*": 1, "C*": 3}, "sunlight_absorbed_by_an_opaque_piece_percent": 45, "daylight_through_a_10_nm_film_percent": 25, "width_of_hyperbolic_range_eV": 0.0, "absorption_of_a_small_sphere_in_water_um2_per_um3": {"400 to 700 nm": 16, "700 to 1350 nm": 5.1}, "mean_interband_ε2_from_800_to_2500_nm": 34}, "ground_state": {"method": "r²SCAN", "program": "dft", "energy_above_hull_meV_per_atom": 9, "magnetic_order": "none"}, "notes_on_the_results": {"notes": ["The free electrons' plasma energy is 2.93 eV (1.7 across c and 4.5 along c). The plasmon is given for light polarised along c, where the crystal conducts best. That polarisation's ε₁ first rises through zero at 1.86 eV, but with an ε₂ of 18 that is too damped to count as a plasmon. The lowest zero that is sharp, or has little loss, is the plasmon at 17.32 eV.", "Up to 8 eV, the mean ε₂ of the transitions between bands has a local peak of 10 at 6.4 eV. For light polarised along c, the ε₂ of the transitions between bands is already over 1 at 0.3 eV, the lowest energy that is looked at, so no onset is given. A clear window, in which it stays under 1 just above the plasmon, is looked for only where the plasmon lies under 5 eV.", "At 633 nm, depending on the polarisation, it reflects 56% across c and 50% along c, a contrast of 6 points.", "The absorption of a small sphere of it in water has no strong, clear peak between 0.5 and 5 eV, but rises to 43 μm² per μm³ by 5 eV. The sphere's plasmon needs ε₁ near −3.5 and a small ε₂.", "From 0.3 eV, the lowest energy that is looked at, to 1.86 eV, ε₁ is negative for one polarisation and positive for another, and that is the widest of several such stretches. But to count as hyperbolic it has to be larger in size than ε₂ in both, and no such range is 0.05 eV wide. Within that stretch it comes nearest at 0.60 eV, where ε is 22 + 46i across c and −53 + 59i along c."]}, "run_times": {"this_property": ["r²SCAN single point with independent-particle optics (18 atoms, 216 k-points, 318 bands, k·p interpolation between the k-points): 5.3 min on 4 vCPUs (Intel Xeon)."]}}